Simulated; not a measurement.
{"formula": "Ni2InSn", "space_group": "Pmm2", "property": "relaxed structure and formation energy", "method": {"name": "r²SCAN", "program": "dft", "known_error": "On alloys and other crystals with few anions or none in our tests, it missed measured formation enthalpies by 0.05 eV per atom and volumes by 1.5% on average. Its competing phases and elements may have used any of our builds. Put on one zero, their energies agreed within 0.13 meV per atom in nine of ten, but about one magnetic run in fifty ended in another state."}, "notes": ["A learned potential took the relaxation's first steps, and DFT finished it. No distortion of lower symmetry was looked for, except any that an order of spins or orbitals brings, so the crystal may be unstable against one.", "The values with spin–orbit coupling rest on a further run, with no atom moved. All the others leave it out.", "The hull is built from a list of measured and predicted phases of these elements, in the same method. Most of those were relaxed by a learned potential and then loosely by DFT, which in a few left the potential's cell as it was.", "In our tests the cohesive energies of 22 transition metals missed by 0.4 eV per atom on average, and a compound carries its elements' errors in proportion.", "The states at the Fermi level are averaged over about 0.1 eV.", "A label such as Ni1 counts that element's sites, in the structure's order.", "The relaxed crystal is itself among the listed phases, one from the Materials Project.", "r²SCAN puts grey tin, the reference for Sn, about 0.1 eV per atom too far below white tin, the metal (against the real difference in Mehl et al., arXiv:2010.07168). So a metal's formation energy can be about 0.1 eV too high for each Sn atom, as our fit to measured intermetallics also finds, with a wide scatter. That changes its energy above the hull only where elemental Sn is a competing phase."], "structure": {"cell": {"a": 4.368, "b": 5.189, "c": 8.99}, "sites": [["Ni", "1a", 0, 0, 0], ["Ni", "1b", 0, 0.5, 0.4988], ["Ni", "2g", 0, 0.2502, 0.7494], ["Ni", "2g", 0, 0.2514, 0.2511], ["In", "1c", 0.5, 0, 0.1646], ["In", "1c", 0.5, 0, 0.8328], ["In", "1d", 0.5, 0.5, 0.6684], ["Sn", "1a", 0, 0, 0.502], ["Sn", "1b", 0, 0.5, 0.9981], ["Sn", "1d", 0.5, 0.5, 0.3338]], "relaxed_in": "r²SCAN", "before_relaxation": {"source": "a calculated one from the Materials Project", "space_group": "Pmm2", "cell": {"a": 4.369, "b": 5.179, "c": 9.023}, "sites": [["Ni", "1a", 0, 0, 0], ["Ni", "1b", 0, 0.5, 0.4987], ["Ni", "2g", 0, 0.2501, 0.7496], ["Ni", "2g", 0, 0.2511, 0.2513], ["In", "1c", 0.5, 0, 0.1649], ["In", "1c", 0.5, 0, 0.8338], ["In", "1d", 0.5, 0.5, 0.6676], ["Sn", "1a", 0, 0, 0.5021], ["Sn", "1b", 0, 0.5, 0.9985], ["Sn", "1d", 0.5, 0.5, 0.3337]]}}, "values": {"formation_energy_eV_per_atom": -0.212, "energy_above_hull_meV_per_atom": 30, "cohesive_energy_eV_per_atom": 3.95, "band_gap_eV": 0.0, "states_at_fermi_level_per_eV_per_atom": 0.52, "unenhanced_sommerfeld_coefficient_mJ_per_K2_per_mol_of_atoms": 1.23, "density_g_per_cm3": 8.58, "volume_Å3_per_atom": 16.98, "magnetic_order": "none", "formation_energy_with_spin_orbit_eV_per_atom": -0.213, "band_gap_with_spin_orbit_eV": 0.0, "states_at_fermi_level_with_spin_orbit_per_eV_per_atom": 0.52, "dimensions_of_bonding": 3, "is_polar": true, "nearest_neighbours_Å": {"Ni–Ni": 2.57, "Ni–Sn": 2.58, "Ni–In": 2.64}, "neighbours": {"Ni1 and Ni3": "2 Sn at 2.58 to 2.59 Å, 4 Ni at 2.59 to 2.61 Å and 4 In at 2.64 to 2.65 Å", "Ni2 and Ni4": "4 Ni at 2.57 to 2.61 Å, 4 Sn at 2.59 to 2.64 Å and 2 In at 2.66 Å", "In1": "6 Ni (2 at 2.64 and 4 at 2.66 Å), 1 In at 2.98 Å and 2 Sn at 3.01 Å", "In2": "6 Ni at 2.65 Å and 3 In (1 at 2.98 and 2 at 2.99 Å)", "In3": "6 Ni (4 at 2.64 and 2 at 2.66 Å), 2 In at 2.99 Å and 1 Sn at 3.01 Å", "Sn1 and Sn2": "6 Ni at 2.58 to 2.61 Å", "Sn3": "6 Ni at 2.64 Å and 3 In at 3.01 Å"}, "shortest_distances_of_other_pairs_Å": {"Sn–Sn": 3.71}, "lowest_mixture_of_other_formulas": [{"formula": "Ni12In5Sn7", "space_group": "Pmm2", "share_of_atoms": 0.5, "formation_energy_eV_per_atom": -0.233, "structure_is_from": "our own calculations"}, {"formula": "Ni12In7Sn5", "space_group": "Pmm2", "share_of_atoms": 0.5, "formation_energy_eV_per_atom": -0.24, "structure_is_from": "our own calculations"}], "energy_above_that_mixture_meV_per_atom": 24}, "notes_on_the_results": {"notes": ["The formation energy is relative to ferromagnetic fcc Ni, tetragonal In and grey Sn.", "The crystal lies 30 meV per atom above another structure of this formula, one from our own calculations in space group Pmm2 too but with its atoms arranged differently. That structure has a formation energy of −0.242 eV per atom and 17.0 Å³ per atom, and is listed with 12 atoms in its primitive cell. On its own mesh of k-points, that structure's gap is zero in r²SCAN.", "No lower state came from starting with parallel or opposed spins. The first, coarse run had moments, which died in the relaxation."]}, "run_times": {"relaxation_and_ground_state": ["r²SCAN single point, 11 runs (12 atoms): from 26 s (168 k-points, light settings) to 4.0 min (168 k-points, spin-polarised, light settings) on 4 vCPUs, summing to 14 min.", "r²SCAN single point, 2 runs (12 atoms, 168 k-points, spin-polarised, light settings): 10 to 21 s each on 16 vCPUs (AMD EPYC).", "r²SCAN relaxation, 2 runs (12 atoms, 180 k-points, spin-polarised, 5 steps): 23 to 29 s each on 16 vCPUs (AMD EPYC).", "r²SCAN single point with band energies (12 atoms, 240 k-points, bands at 210 k-points): 39 s on 16 vCPUs (AMD EPYC).", "r²SCAN single point with density of states (12 atoms, 108 k-points, 864-point k-mesh for the density of states): 50 s on 4 vCPUs (AMD EPYC).", "r²SCAN+SOC single point with density of states (12 atoms, 108 k-points, 864-point k-mesh for the density of states): 42 s on 16 vCPUs (AMD EPYC).", "Together these used 1.7 vCPU-hours."]}}